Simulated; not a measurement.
{"step": "AlH3(N(CH3)3)* → AlH3* + N(CH3)3*", "face": "NiAl(100)", "about": "Part of a network of reactions for the thermal atomic layer deposition of NiAl on itself. The slab was cut from the crystal at rev-vdW-DF2's lattice (a = 2.881 Å), and is 8.6 Å thick, with its lowest 57% of atoms held and Al outermost. In rev-vdW-DF2 its surface energy is 26% above that of the lowest face that was tried, (110), at chemical potentials midway between those of the film's equilibria with its two neighbouring solids. In rev-vdW-DF2's tests of this slab with Cl, CO and an adatom, a finer k-mesh than the energies' moved an energy of adsorption by up to 0.02 eV (1.4%), a wider cell (where the site was the same) by 0.007 eV (0.4%), and more held layers by 0.03 eV (1.9%), where the percentages are of those energies' mean size.", "method": "Plane-wave PAW DFT in our DFT code. rev-vdW-DF2 made the structures and vibrations, from starts that learned potentials proposed, and r²SCAN+rVV10, optB88-vdW and RPBE are single points on those structures. optB88-vdW is close kin to rev-vdW-DF2, so their agreement shows little, and RPBE has no dispersion, so it binds large fragments too weakly. A star marks what is adsorbed. Each fragment is alone in its cell on a clean face, where a film that grows is crowded and rough. Energies are electronic, with no zero-point energy unless they say so. The slab is Al48Ni36, with its lowest 48 atoms held, in a cell of 1.00 nm² by 27.5 Å, with a dipole correction. Its k-mesh is 2×2 shifted for structures and 3×3 shifted for energies, which are extrapolated from a Gaussian smearing of 0.2 eV. Each energy had a search for lower electronic states. rev-vdW-DF2's also tested for a magnet, and the other methods have spin only where it found one. Wavenumbers are with the slab held still, so by the reduced mass the stretch of a bond to one of its atoms is too low, by up to about half where that atom is much the lighter. Reactants and products are each at their lowest found, and apart, from runs that aren't among those timed here. For a metal complex that any cycle doses, a whole silane, H2, O2, O3 and N2O, that is only among the forms in which it lands from the gas. Free molecules and solids were relaxed in rev-vdW-DF2 too, in cells and meshes of their own, and each method has one cutoff for them and the slab. Atoms count as bonded within 1.22 times the sum of their covalent radii plus 0.1 Å, and hollows of different stacking aren't told apart.", "search": "The learned potential PET-MAD began 18 scans and 40 guesses with the bonds half made, and refined the lowest, which it also tried at 24 other places. Another learned potential climbed from 32 copies of the lowest tops. DFT tried 1 of the lowest paths, and a lower one may exist. Moves between sites and conformers are taken to be faster than the step. One calculator jumped between all these structures, which is the likely cause of any warning on its trajectory's energy.", "known_errors": ["Against 15 barriers of small molecules on Ru, Rh, Ir and NiAl, derived from measurements (three are those of functionals that match molecular beams, one of them RPBE), the mean absolute error was 0.41 eV (46% of the mean size) in rev-vdW-DF2, 0.50 (55%) in r²SCAN+rVV10, 0.35 (39%) in optB88-vdW and 0.16 (18%) in RPBE. On average rev-vdW-DF2 put the 7 from the gas 0.56 eV (77%) too low, the 5 splittings on the surface 0.29 eV (31%) too low and the 3 recombinations 0.28 eV (22%) too high. In rev-vdW-DF2, 29 differences between them of over 0.2 eV (0.87 on average) were 58% off, and 86% had the right sign. So rev-vdW-DF2 missed our pass mark (0.2 eV and 25%, with differences under 50% off and 85% right in sign). RPBE met it. Trends between faces are barely tested. No measured case had a halogen, a precursor or a large ligand, or was on Mo or a silicide.", "In all 26 whole reactions that were checked against tabulated enthalpies (of metal halides, carbonyls and RuO₄), all four methods put the way from the gaseous precursor to the film too far uphill, by a mean 1.6 to 1.9 eV a molecule (47% to 57% of the mean size). Their spread doesn't show this error, and how it's shared among the steps is unknown.", "A random 162 steps were searched again on PET-MAD alone, about three times as hard and from another seed. In rev-vdW-DF2 its top was over 0.1 eV lower (about 14% of a typical barrier) in 24, and that much higher in 11. Only 10 of the lower ones were converged saddles that lead to the products, and those were at most 0.5 eV lower.", "As a test of the program alone, VASP made r²SCAN+rVV10 single points on the same structures for 1099 steps of smaller fragments without spin. Its barriers differed from our DFT code's by a mean 0.004 eV (0.6% of their mean size), and by at most 0.03."], "outcome": "The top is a saddle that was converged on DFT's forces, with a negative curvature along its mode. DFT relaxations from its two sides gave the structures before and after it. Those could stop at 0.05 eV/Å, so either may be a shelf and no true minimum.", "top_above_the_reactants_eV": {"rev-vdW-DF2": 1.04, "r²SCAN+rVV10": 1.27, "optB88-vdW": 1.02, "RPBE": 0.79, "range": "0.48 eV, 47% of their mean size (0.25 eV without RPBE)"}, "top_above_the_free_molecule_eV": {"rev-vdW-DF2": -1.75, "r²SCAN+rVV10": -1.9, "optB88-vdW": -1.73, "RPBE": -1.15, "range": "0.75 eV, 46% of their mean size (0.17 eV without RPBE)", "signs": "agree"}, "reaction_energy_eV": {"rev-vdW-DF2": 0.12, "r²SCAN+rVV10": 0.23, "optB88-vdW": 0.12, "RPBE": 0.3, "range": "0.18 eV, 94% of their mean size (0.11 eV without RPBE)", "signs": "agree"}, "rates": {"about": "By transition-state theory, at kT/h over the highest in free energy of the top and the two sides, with no tunnelling, diffusion or count of equivalent paths. Where two fragments meet, a constant is per site, and is to be multiplied by both coverages. The adsorbate's atoms vibrate harmonically on a rigid slab, with imaginary modes and those under 50 cm⁻¹ raised to that, which understates the entropy of what is loosely bound.", "°C": [200, 300, 400], "forward": {"rev-vdW-DF2_zero_point_change_to_the_top_eV": -0.12, "rev-vdW-DF2_prefactor_over_the_top_at_300_°C_per_s": "6.8e+13", "log10_rate_constant_per_s": {"rev-vdW-DF2": [3.9, 5.7, 7.0], "r²SCAN+rVV10": [1.5, 3.7, 5.3], "optB88-vdW": [4.1, 5.9, 7.1], "RPBE": [6.5, 7.9, 8.8], "range": [5.0, 4.2, 3.5], "range_without_RPBE": [2.6, 2.2, 1.8]}}, "backward": {"rev-vdW-DF2_zero_point_change_to_the_top_eV": -0.07, "rev-vdW-DF2_prefactor_over_the_top_at_300_°C_per_s": "1.5e+14", "log10_rate_constant_per_s": {"rev-vdW-DF2": [5.0, 6.7, 7.9], "r²SCAN+rVV10": [3.8, 5.7, 7.0], "optB88-vdW": [5.3, 6.9, 8.0], "RPBE": [9.6, 10.5, 11.1], "range": [5.8, 4.8, 4.1], "range_without_RPBE": [1.5, 1.2, 1.0]}}, "from_the_gas": {"about": "Of an ideal gas that is trapped at every collision, and then either leaves or takes this step, on 15 sites a nm².", "collisions_per_site_and_s_at_10_Pa": [8600.0, 7800.0, 7200.0], "log10_chance_per_collision": {"rev-vdW-DF2": [0.0, 0.0, 0.0], "r²SCAN+rVV10": [0.0, 0.0, 0.0], "optB88-vdW": [0.0, 0.0, 0.0], "RPBE": [0.0, 0.0, 0.0], "range": [0.0, 0.0, 0.0], "range_without_RPBE": [0.0, 0.0, 0.0]}}}, "in_rev-vdW-DF2": {"apart": {"AlH3(N(CH3)3)*": "Al to 4 Al and 1 Ni; H to 1 Al (×3)", "AlH3*": "Al to 4 Al and 1 Ni; H to 1 Al (×3)", "N(CH3)3*": "N to 1 Al"}, "along_the_path": {"before": {"eV_against_the_top_on_the_structures_mesh": -1.04, "parting_Al1–N6_Å": 2.08, "bonded": "Al to 4 Al and 1 Ni; H to 1 Al (×3)"}, "top": {"eV_against_the_top_on_the_structures_mesh": 0.0, "parting_Al1–N6_Å": 3.63, "bonded": "Al to 4 Al and 1 Ni; H to 1 Al (×3)"}, "after": {"eV_against_the_top_on_the_structures_mesh": -0.93, "parting_Al1–N6_Å": 4.61, "bonded": "Al to 4 Al and 1 Ni; N to 1 Al; H to 1 Al (×3)"}}, "at_the_top": {"bonds_to_the_slab_Å": {"Al1–Al(s)": [2.55, 2.73, 2.73, 2.77], "Al1–Ni(s)": [2.86], "H15–Al(s)": [1.7], "H16–Al(s)": [1.78], "H17–Al(s)": [1.7]}, "own_bonds_Å": {"C2–N6": 1.45, "N6–C7": 1.45, "N6–C11": 1.45, "Al1–H15": 1.86, "Al1–H16": 1.77, "Al1–H17": 1.87}, "bader_charge_e": -1.48, "bader_charges_e": {"Al1": 1.04, "C2": 0.34, "N6": -0.97, "C7": 0.34, "C11": 0.34}, "work_function_eV": {"clean": 4.22, "with_it": 3.93}, "d_band_centre_of_the_bonded_atoms_when_clean_eV": -1.98, "largest_move_of_a_slab_atom_Å": 0.16, "wavenumbers_cm-1": "42i 15 36 46 56 64 176 221 245 250 260 263 342 413 418 537 624 741 817 930 952 1032 1034 1035 1078 1080 1107 1157 1183 1263 1264 1354 1369 1385 1388 1417 1421 1425 1430 1439 1451 1455 2801 2807 2820 2937 2942 2956 2986 2991 3003", "structure_Å": "Al1 0.00 0.00 1.65; C2 4.20 0.14 3.77; H3 4.66 0.70 2.94; H4 4.28 -0.94 3.54; H5 4.79 0.34 4.69; N6 2.81 0.51 3.90; C7 2.65 1.94 4.08; H8 3.14 2.31 5.02; H9 3.10 2.48 3.23; H10 1.58 2.21 4.12; C11 2.13 -0.25 4.93; H12 1.06 0.01 4.95; H13 2.23 -1.32 4.73; H14 2.55 -0.05 5.95; H15 0.16 -1.85 1.66; H16 -1.74 -0.35 1.75; H17 -0.56 1.78 1.67; Ni(s) -0.16 -0.03 -1.21; Al(s) -0.60 2.09 0.00; Al(s) -2.21 -0.43 0.04; Al(s) 0.24 -2.15 -0.01; Al(s) 1.96 0.40 0.07"}}, "run_times": ["a search for a fragment's poses with the learned potential PET-MAD (101 atoms): 1,270 s on 16 vCPUs (AMD EPYC).", "a search for a step's saddles with the learned potential PET-MAD (101 atoms): 1,578 s on 16 vCPUs (Intel Xeon).", "rev-vdW-DF2 search for a saddle and its ends in our DFT code, with the learned potential PET-MAD choosing the steps (101 atoms): 990 s on 16 vCPUs (Intel Xeon).", "rev-vdW-DF2 relaxation of a slab in our DFT code (84 atoms): 53 s on 16 vCPUs (Intel Xeon).", "rev-vdW-DF2 single point on a slab in our DFT code, with a search for lower electronic states, 3 runs (84 to 101 atoms): 37 to 500 s each on 16 vCPUs (AMD EPYC, Intel Xeon).", "r²SCAN+rVV10 single point on a slab in our DFT code, with a search for lower electronic states, 2 runs (84 to 101 atoms): 123 to 130 s each on 16 vCPUs (AMD EPYC).", "optB88-vdW single point on a slab in our DFT code, with a search for lower electronic states, 2 runs (84 to 101 atoms): 73 to 98 s each on 16 vCPUs (Intel Xeon).", "RPBE single point on a slab in our DFT code, with a search for lower electronic states, 2 runs (84 to 101 atoms): 44 s each on 16 vCPUs (AMD EPYC, Intel Xeon).", "searches for saddles and their ends with a learned potential, and not DFT (101 atoms): 30 s on one shared H100.", "rev-vdW-DF2 force constants of an adsorbate by finite differences in our DFT code, 3 runs (101 atoms): 538 to 1,374 s each on 16 vCPUs (AMD EPYC, Intel Xeon)."]}